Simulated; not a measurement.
{"step": "Rh(MeCp)(chd)* → Rh(cyclo[C(CH2)CHCHCHCH])(chd)* + H*", "covered_by": "(MeCp)*, 2 in the cell, or 1.3 a nm²", "abbreviations": {"MeCp": "methylcyclopentadienyl, C6H7", "chd": "1,3-cyclohexadiene, C6H8"}, "face": "Rh(111)", "about": "Part of a network of reactions for the thermal atomic layer deposition of Rh on itself. The slab was cut from the crystal at rev-vdW-DF2's lattice (a = 3.811 Å), and is 6.6 Å thick, with its lowest 50% of atoms held. In rev-vdW-DF2's tests of this slab with Cl, CO and an adatom, a finer k-mesh than the energies' moved an energy of adsorption by up to 0.01 eV (0.6%), a wider cell (where the site was the same) by 0.04 eV (2.1%), and more held layers by 0.06 eV (3.0%), where the percentages are of those energies' mean size. The clean slab has no moment in rev-vdW-DF2, but r²SCAN+rVV10 has a magnetic state that is 3 meV an atom lower, which isn't used.", "method": "Plane-wave PAW DFT in our DFT code. rev-vdW-DF2 made the structures and vibrations, from starts that learned potentials proposed, and r²SCAN+rVV10, optB88-vdW and RPBE are single points on those structures. optB88-vdW is close kin to rev-vdW-DF2, so their agreement shows little. RPBE has no dispersion, so it binds large fragments too weakly, to the slab and to each other. A star marks what is adsorbed. Energies are electronic, with no zero-point energy unless they say so. PET-MAD ran with D3 dispersion. The slab is Rh100, with its lowest 50 atoms held, in a cell of 1.57 nm² by 27.5 Å, with a dipole correction. Its k-mesh is 2×2 shifted for structures and 3×3 for energies, which are extrapolated from a Gaussian smearing of 0.2 eV. Each energy had a search for lower electronic states. rev-vdW-DF2's also tested for a magnet, and the other methods have spin only where it found one. In a bond or a structure the slab's atoms are marked (s) and the layer's (l), and z is from the slab's highest atom under the layer alone. Atoms count as bonded within 1.22 times the sum of their covalent radii plus 0.1 Å, and hollows of different stacking aren't told apart. Wavenumbers are with the slab held still, so by the reduced mass the stretch of a bond to one of its atoms is too low, by up to about half where that atom is much the lighter. The layer is held still too, so the stretch of a heavy atom's bond to one of its light atoms can be several times too low. The layer's copies are spectators, and whatever the equation names is added to them. Every structure has that same count, which stay whole on the slab but are arranged anew, and its energy is taken against the layer alone, as its own search arranged it, which needn't be the lowest way. What is added can squeeze the spectators into the rest of a small cell, which can cost more than on a wide face at this coverage. Only a metal atom that is added, bare or in a complex, may bond to spectators, and not if one of its ligands is their like. Any other bond to one counts as another species, and so as another step. Whether such a layer would form, or last at a process's temperature, isn't tested here. Each reactant and product is at its lowest found, in a cell of its own with the whole layer. But Rh(MeCp)(chd)* was sought by landing the free molecule, so a lower form may lie behind a barrier. A path may pass through such a form, and the values still count from the given one.", "the_layer_alone_in_rev-vdW-DF2": {"copies_by_their_bonds": {"C to 1 Rh (×5)": 2}}, "search": "The learned potential PET-MAD began 18 scans and 40 guesses with the bonds half made, tried tops in 64 further arrangements of the spectators, and refined the lowest. DFT tried 3 of its lowest paths, and a lower one may exist. Moves between sites, of the spectators too, are taken to be faster than the step.", "known_errors": ["Against 15 barriers of small molecules on Ru, Rh, Ir and NiAl, derived from measurements (three are those of functionals that match molecular beams, one of them RPBE), the mean absolute error was 0.41 eV (46% of the mean size) in rev-vdW-DF2, 0.50 (55%) in r²SCAN+rVV10, 0.35 (39%) in optB88-vdW and 0.16 (18%) in RPBE. On average rev-vdW-DF2 put the 7 from the gas 0.56 eV (77%) too low, the 5 splittings on the surface 0.29 eV (31%) too low and the 3 recombinations 0.28 eV (22%) too high. In rev-vdW-DF2, 29 differences between them of over 0.2 eV (0.87 on average) were 58% off, and 86% had the right sign. So rev-vdW-DF2 missed our pass mark (0.2 eV and 25%, with differences under 50% off and 85% right in sign). RPBE met it. Trends between faces are barely tested. No measured case had a halogen, a precursor or a large ligand, or was on Mo or a silicide.", "In all 26 whole reactions that were checked against tabulated enthalpies (of metal halides, carbonyls and RuO₄), all four methods put the way from the gaseous precursor to the film too far uphill, by a mean 1.6 to 1.9 eV a molecule (47% to 57% of the mean size). Their spread doesn't show this error, and how it's shared among the steps is unknown.", "That check is of clean faces. Among spectators only two values were checked, water's binding among O on Ru and CO's barrier to burning among O on Rh (with 0.44 of a layer, against the measured 0.5), and the mean absolute error was 0.18 eV (20% of the mean size) in rev-vdW-DF2, 0.33 (37%) in r²SCAN+rVV10, 0.18 (21%) in optB88-vdW and 0.27 (30%) in RPBE. These are too few for a pass.", "A lower arrangement may exist. A fragment that is no step's reactant has seldom had such a start.", "Of 161 random states and tops on covered faces, a search twice as long from another seed found one lower by over 0.1 eV for 29 (18%), by 1.12 eV at most, and only a higher one for 25. It found one for 1 of the 2 that had none.", "In 14 random cases with no spin in the narrower cells, VASP's r²SCAN+rVV10 gave the saddles' heights over their two ends within 0.008 eV of this program's on average (1.0% of their mean size), and 0.04 eV at worst."], "outcome": "The top is a saddle that was converged on DFT's forces, with a negative curvature along its mode. DFT relaxations from its two sides gave the structures before and after it. Those could stop at 0.05 eV/Å, so either may be a shelf and no true minimum.", "top_above_the_reactants_eV": {"covered": {"rev-vdW-DF2": 0.4, "r²SCAN+rVV10": 0.36, "optB88-vdW": 0.54, "RPBE": 0.65, "range": "0.29 eV, 59% of their mean size (0.18 eV without RPBE)"}, "clean": {"rev-vdW-DF2": 0.35, "r²SCAN+rVV10": 0.31, "optB88-vdW": 0.45, "RPBE": 0.53}}, "top_above_the_free_molecule_eV": {"covered": {"rev-vdW-DF2": -0.6, "r²SCAN+rVV10": -0.97, "optB88-vdW": -0.58, "RPBE": 1.49, "range": "2.46 eV, 270% of their mean size (0.39 eV without RPBE)", "signs": "differ, but only by RPBE's"}, "clean": {"rev-vdW-DF2": -1.0, "r²SCAN+rVV10": -1.42, "optB88-vdW": -0.92, "RPBE": 1.04}}, "rise_of_the_top_from_the_clean_face_eV": {"rev-vdW-DF2": 0.41, "r²SCAN+rVV10": 0.45, "optB88-vdW": 0.33, "RPBE": 0.45, "range": "0.12 eV, 29% of their mean size (0.12 eV without RPBE)", "signs": "agree"}, "rates": {"about": "By transition-state theory, at kT/h over the highest in free energy of the top and the two sides, with no tunnelling, diffusion or count of equivalent paths. Where two fragments meet, a constant is per site, and is to be multiplied by both coverages. The adsorbate's atoms vibrate harmonically on a rigid slab, with imaginary modes and those under 50 cm⁻¹ raised to that, which understates the entropy of what is loosely bound. They leave out the layer's own vibrations and the entropy of its arrangements. The products apart have no energy here, so no rise to them is counted.", "°C": [200, 300, 400], "forward": {"rev-vdW-DF2_zero_point_change_to_the_top_eV": -0.16, "rev-vdW-DF2_prefactor_over_the_top_at_300_°C_per_s": "2.2e+12", "log10_rate_constant_per_s": {"rev-vdW-DF2": [9.7, 10.2, 10.6], "r²SCAN+rVV10": [10.2, 10.6, 10.9], "optB88-vdW": [8.2, 9.0, 9.6], "RPBE": [7.1, 8.0, 8.7], "range": [3.1, 2.6, 2.2], "range_without_RPBE": [2.0, 1.6, 1.3]}}, "from_the_gas": {"about": "Of an ideal gas that is trapped at every collision, and then either leaves or takes this step, on 15 sites a nm². It assumes a free way to where the path begins, which may be a ready hole in the layer, so the real chance may be orders of magnitude lower.", "collisions_per_site_and_s_at_10_Pa": [5000.0, 4500.0, 4200.0], "log10_chance_per_collision_if_the_way_in_is_free": {"rev-vdW-DF2": [0.0, 0.0, 0.0], "r²SCAN+rVV10": [0.0, 0.0, 0.0], "optB88-vdW": [0.0, 0.0, 0.0], "RPBE": [-19.0, -16.4, -14.5], "range": [19.0, 16.4, 14.5], "range_without_RPBE": [0.0, 0.0, 0.0]}}}, "in_rev-vdW-DF2": {"apart": {"Rh(MeCp)(chd)*": "C to 1 Rh (×2)"}, "along_the_path": {"before": {"eV_against_the_top_on_the_structures_mesh": -0.45, "parting_C2–H4_Å": 1.12, "bonded": "C to 1 Rh (×4)"}, "top": {"eV_against_the_top_on_the_structures_mesh": 0.0, "parting_C2–H4_Å": 1.44, "bonded": "C to 1 Rh (×4); H to 1 Rh"}, "after": {"eV_against_the_top_on_the_structures_mesh": -0.75, "parting_C2–H4_Å": 2.44, "bonded": "C to 1 Rh (×5); H to 3 Rh"}}, "at_the_top": {"bonds_to_the_slab_Å": {"C2–Rh(s)": [2.29], "H4–Rh(s)": [1.65], "C7–Rh(s)": [2.2], "C9–Rh(s)": [2.27], "C13–Rh(s)": [2.31]}, "own_bonds_Å": {"Rh1–C6": 2.25, "C2–C6": 1.47, "Rh1–C7": 2.44, "C6–C7": 1.47, "Rh1–C9": 2.41, "C7–C9": 1.48, "Rh1–C11": 2.19, "C9–C11": 1.46, "Rh1–C13": 2.27, "C6–C13": 1.46, "C11–C13": 1.46, "Rh1–C15": 2.12, "Rh1–C17": 2.11, "C15–C17": 1.44, "Rh1–C19": 2.15, "C17–C19": 1.43, "C19–C21": 1.51, "C21–C24": 1.54, "Rh1–C27": 2.16, "C15–C27": 1.43, "C24–C27": 1.51}, "bader_charge_e": 0.01, "bader_charges_e": {"Rh1": 0.44, "C2": -0.08, "C6": -0.09, "C7": -0.13, "C9": -0.12, "C11": -0.14, "C13": -0.16, "C15": -0.09, "C17": -0.09, "C19": -0.07, "C21": 0.06, "C24": 0.06, "C27": -0.07}, "work_function_eV": {"the_layer_alone": 4.22, "with_it": 3.46}, "wavenumbers_cm-1": "842i 25 36 49 54 74 84 102 114 129 168 192 245 257 297 316 327 354 360 438 451 462 511 545 560 585 619 693 728 742 776 777 795 805 816 817 837 863 867 883 910 943 957 972 991 1003 1006 1030 1049 1106 1106 1129 1155 1165 1197 1222 1249 1261 1280 1302 1304 1321 1368 1390 1403 1405 1416 1446 1448 1828 2893 2907 2943 2951 2970 3031 3034 3036 3055 3074 3087 3088 3091 3109", "to_the_nearest_spectators_Å": ["H10–H(l) 2.39", "H10–H(l) 2.64"], "structure_Å": "Rh1 0.00 0.00 4.06; C2 -0.15 -2.69 2.22; H3 0.63 -3.08 2.90; H4 0.44 -3.63 1.30; H5 -1.13 -3.08 2.52; C6 -0.09 -1.22 2.16; C7 -1.25 -0.32 1.99; H8 -2.25 -0.59 2.34; C9 -0.74 1.07 2.03; H10 -1.35 1.91 2.34; C11 0.71 0.99 2.23; H12 1.38 1.83 2.36; C13 1.12 -0.41 2.13; H14 2.13 -0.78 2.33; C15 -0.88 -0.40 5.95; H16 -1.95 -0.58 6.02; C17 -0.34 0.93 5.93; H18 -0.99 1.80 5.99; C19 1.06 1.01 5.64; H20 1.46 2.00 5.41; C21 2.04 0.02 6.23; H22 2.98 0.06 5.67; H23 2.29 0.33 7.26; C24 1.47 -1.41 6.23; H25 2.10 -2.08 5.62; H26 1.46 -1.84 7.25; C27 0.06 -1.44 5.67; H28 -0.35 -2.44 5.46; Rh(s) -0.19 -2.93 -0.05; Rh(s) -1.58 -0.58 -0.17; Rh(s) -0.21 1.74 -0.08; Rh(s) 1.20 -0.59 -0.17; H(l) -0.07 3.92 2.51; H(l) -3.98 1.85 2.65"}}, "notes": ["In RPBE the reactant lies above the free molecule at this structure, so barriers and rates from that state mean little there."], "doubts": ["The barrier to getting through the layer from the gas has no estimate here, and may be what limits this step."], "run_times": ["a search for a fragment's layers with the learned potential PET-MAD (191 atoms): 3,828 s on 16 vCPUs (AMD EPYC).", "anneals by molecular dynamics, and relaxations with a learned potential, and not DFT (126 atoms): 107 s on one shared H100.", "relaxations with a learned potential, and not DFT (126 atoms): 1 s on one shared H100.", "rev-vdW-DF2 relaxation of a slab in our DFT code, 4 runs (126 atoms): 284 to 371 s each on 16 vCPUs (AMD EPYC).", "a run of our DFT code that needed more memory (126 atoms): 656 s on 16 vCPUs (AMD EPYC).", "rev-vdW-DF2 single point on a slab in our DFT code, with a search for lower electronic states (126 atoms): 699 s on 32 vCPUs (AMD EPYC).", "a search for a fragment's poses with the learned potential PET-MAD (128 atoms): 1,132 s on 16 vCPUs (AMD EPYC).", "a search for a step's saddles with the learned potential PET-MAD, 2 runs (128 to 154 atoms): 939 to 1,690 s each on 16 vCPUs (AMD EPYC).", "a search for a fragment's poses among spectators with the learned potential PET-MAD (154 atoms): 719 s on 16 vCPUs (AMD EPYC).", "rev-vdW-DF2 search for a saddle and its ends in our DFT code, with the learned potential PET-MAD choosing the steps (154 atoms): 3,058 s on 16 vCPUs (Intel Xeon).", "r²SCAN+rVV10 single point on a slab in our DFT code, with a search for lower electronic states, 2 runs (126 to 154 atoms): 664 to 878 s each on 16 vCPUs (AMD EPYC, Intel Xeon).", "optB88-vdW single point on a slab in our DFT code, with a search for lower electronic states, 2 runs (126 to 154 atoms): 189 to 255 s each on 16 vCPUs (AMD EPYC, Intel Xeon).", "RPBE single point on a slab in our DFT code, with a search for lower electronic states, 2 runs (126 to 154 atoms): 133 to 152 s each on 16 vCPUs (AMD EPYC, Intel Xeon).", "rev-vdW-DF2 single point on a slab in our DFT code, with a search for lower electronic states, 2 runs (126 to 154 atoms): 360 to 896 s each on 16 vCPUs (AMD EPYC, Intel Xeon).", "rev-vdW-DF2 force constants of an adsorbate by finite differences in our DFT code, 5 runs (154 atoms): 1,368 to 4,205 s each on 16 vCPUs (AMD EPYC, Intel Xeon)."]}